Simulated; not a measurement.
{"formula": "BaMg2ZnIn", "space_group": "I4mm", "property": "optical response and colour of a metal", "method": {"name": "r²SCAN", "program": "dft", "known_error": "In our tests on 21 metals, its reflectance near 633 nm missed the measured one by 4 percentage points in the median, but by 19 to 28 in copper, TiN and AuAl₂, and in an earlier test by 38 in VN."}, "notes": ["The spectrum is that of independent particles, without local fields or spin–orbit coupling. The free electrons' damping isn't calculated, but taken as 0.1 eV. The transitions between bands are smeared by 0.1 eV, and their lifetimes, which would smooth peaks and dips, are left out.", "A reflectance is a flat surface's at normal incidence, and the colour is that of its mirror reflection in daylight. They and ε are means over polarisations. The film is free-standing and has that mean ε, and the sunlight is AM1.5G. The sphere is far smaller than the wavelength, and a value for a range is a mean over photon energy. The dip is the lowest clear local minimum from 390 to 750 nm, and its place is only rough.", "The lowest plasmon is taken as the first energy at which ε₁ rises through zero with an ε₂ under 2, or under 5 if that zero is sharp. The strongest peak of energy loss can lie far higher. Over 8 eV ε₁ often grazes zero, so the plasmon can be many eV wide, and another zero could have counted. Its energy hasn't been tested against measurement."], "values": {"unscreened_plasma_energy_of_free_electrons_eV": 4.25, "least_unscreened_plasma_energy_over_polarisations_eV": 3.9, "polarisation_of_plasmon_and_onset": "along c", "lowest_plasmon_eV": 10.11, "interband_onset_eV": null, "reflectance_percent": {"450 nm": 56, "550 nm": 61, "633 nm": 62, "650 nm": 62}, "permittivity_at_633_nm": {"ε1": -8.0, "ε2": 18}, "dip_in_reflectance": {"wavelength_nm": 410, "reflectance_percent": 48}, "interband_ε2": {"0.5 eV": 54, "0.75 eV": 31, "1 eV": 30, "1.25 eV": 23, "1.5 eV": 19, "2 eV": 17, "3 eV": 8.5, "5 eV": 3.4}, "plasmonic_quality_−ε1/ε2_at_633_nm": 0.44, "colour_CIELAB": {"L*": 82, "a*": 0, "b*": 5, "C*": 5}, "sunlight_absorbed_by_an_opaque_piece_percent": 38, "daylight_through_a_10_nm_film_percent": 29, "width_of_hyperbolic_range_eV": 0.0, "absorption_of_a_small_sphere_in_water_um2_per_um3": {"400 to 700 nm": 23, "700 to 1350 nm": 5.9}, "mean_interband_ε2_from_800_to_2500_nm": 28}, "structure": {"cell": {"a": 4.866, "c": 11.832}, "sites": [["Ba", "2a", 0, 0, 0], ["Mg", "4b", 0, 0.5, 0.2467], ["Zn", "2a", 0, 0, 0.6193], ["In", "2a", 0, 0, 0.3893]], "relaxed_in": "r²SCAN", "starting_structure": "a calculated one from the Open Quantum Materials Database"}, "ground_state": {"method": "r²SCAN", "program": "dft", "energy_above_hull_meV_per_atom": 40, "magnetic_order": "none"}, "notes_on_the_results": {"notes": ["The free electrons' plasma energy is 4.25 eV (3.9 across c and 4.9 along c). The plasmon is given for light polarised along c, where the crystal conducts best. With the transitions between bands, the lowest plasmon lies at 10.11 eV, where that polarisation's ε₁ rises through zero and ε₂, with the free electrons' part, is 0.27.", "For light polarised along c, the ε₂ of the transitions between bands is already over 1 at 0.3 eV, the lowest energy that is looked at, so no onset is given. A clear window, in which it stays under 1 just above the plasmon, is looked for only where the plasmon lies under 5 eV.", "The absorption of a small sphere of it in water has no strong, clear peak between 0.5 and 5 eV, but rises to 161 μm² per μm³ by 5 eV. The sphere's plasmon needs ε₁ near −3.5 and a small ε₂.", "From 0.83 eV to 0.99 eV, ε₁ is negative for one polarisation and positive for another, and that is the widest of several such stretches. But to count as hyperbolic it has to be larger in size than ε₂ in both, and no such range is 0.05 eV wide. Within that stretch it comes nearest at 0.92 eV, where ε is 1.2 + 32i across c and −39 + 33i along c."]}, "run_times": {"this_property": ["r²SCAN single point with independent-particle optics (5 atoms, 512 k-points, 73 bands, k·p interpolation between the k-points): 46 s on 4 vCPUs (AMD EPYC)."]}}